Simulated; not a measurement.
{"formula": "Zn2In2Se5", "space_group": "R3m", "property": "Bader charges", "method": {"name": "r²SCAN+rVV10, with Bader's analysis of the density", "program": "our DFT code", "known_error": "In our tests on over 100 crystals, our DFT code's and VASP's mean charges of an element differed by 0.01 e in the median, and by about 0.3 e at most, in perchlorates, where our DFT code's match a calculation with all the electrons."}, "notes": ["Sites are numbered by element in the order of the structure's list, and are given only where an element's atoms differ by 0.05 e or more.", "A Bader charge is not an oxidation state: in a salt it's usually smaller, and in an alloy it also counts how the atoms share the space.", "Our own script averages the atoms' charges, and gives any maximum of the density on a bond between two like atoms of a non-metal or metalloid to those atoms."], "caution": "The crystal's structure or ground state is in some doubt; see the notes after the results.", "values": {"mean_charges_e": {"Zn": 0.82, "In": 1.17, "Se": -0.8}, "charges_of_unlike_sites_e": {"In1": 1.08, "In2": 1.26, "Se1": -0.65, "Se2": -0.81, "Se3": -0.82, "Se4": -0.84, "Se5": -0.86}, "mean_basin_volumes_Å3": {"Zn": 14.8, "In": 18.8, "Se": 31.7}}, "structure": {"cell": {"a": 4.03, "c": 48.187}, "sites": [["Zn", "3a", 0, 0, 0], ["Zn", "3a", 0, 0, 0.1702], ["In", "3a", 0, 0, 0.406], ["In", "3a", 0, 0, 0.5856], ["Se", "3a", 0, 0, 0.0967], ["Se", "3a", 0, 0, 0.2236], ["Se", "3a", 0, 0, 0.3519], ["Se", "3a", 0, 0, 0.4888], ["Se", "3a", 0, 0, 0.9512]], "relaxed_in": "r²SCAN+rVV10", "starting_structure": "a calculated one from the Alexandria database"}, "ground_state": {"method": "r²SCAN+rVV10", "program": "our DFT code", "energy_above_hull_meV_per_atom": 72, "magnetic_order": "none"}, "notes_on_the_results": {"notes": ["The remaining notes are on the crystal's structure and ground state.", "In r²SCAN+rVV10, a gap as narrow as this crystal's is often half the real one, or less."]}, "run_times": {"this_property": ["Our DFT code, r²SCAN+rVV10 single point with Bader charges (9 atoms, 196 k-points): 30 s on 4 vCPUs (AMD EPYC)."]}}